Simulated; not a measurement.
{"property": "cleavage", "host": "RuAl", "host_structure": "B2", "plane": "(3 1 0)", "series": ["The cleavage of B2 RuAl", "The cleavage of B2 crystals on (3 1 0)"], "definition": "The work of separation is the energy to part the crystal at a cut, per unit area, and so is the sum of the two new faces' energies. The rigid one moves the two sides apart with no atom relaxed, and the traction is its slope with the opening. The cut is the one with the lowest relaxed work that was found in the plane's own cell, and the lowest work also counts any wider cell that was searched. Griffith's toughness is the stress intensity at which a sharp mode-I crack on this plane releases the lowest work, by anisotropic elasticity in plane strain. It is given as a range over the directions of the crack's front. It leaves out lattice trapping and plastic flow, so a ductile metal's real toughness is far higher. The z axis is the plane's normal, so a slab's upper face is (3 1 0).", "method": "r²SCAN in VASP 6.6.1 (a patched build), on 34 atoms that are 16.0 Å thick, in a cell of 2.98 × 9.43 Å, with about 12.5 Å of vacuum once they're apart. The learned potential PET-MAD ranked 2 cuts of the plane's own cell, and searched the lowest for other forms, in 90 relaxations from shakes and bursts of heat. No wider cell was searched. r²SCAN then relaxed the starts that are listed, and every value and structure here is DFT's. No atom was added or removed, and a reconstruction of a longer period would be missed. Proposed forms in which a layer peels off were left out, since in a metastable crystal they begin another phase. So were clean faces on which the search's heat or hard shakes had put an atom on another element's site, or sunk one metal below another, which takes diffusion. The slab's middle, with 10 of its atoms, was held as in the crystal. The rest was relaxed on 32 k-points, and the energy is on 80 k-points, with Methfessel–Paxton smearing of 0.2 eV and, where its faces differ, a dipole correction. A relaxation had that only if the slab has a gap and its two vacuum levels differ by over 1 eV. The closed cell has the same points in the plane, and its cut was opened by lengthening its third vector, with fewer points along that as it opens, which can move the curve's tail by up to 3% of the work. All values are from plane waves to 600 eV and the PAW datasets Ru_sv_GW and Al. Stresses were corrected for the basis's Pulay stress. Moments, parallel on each face, were tried on any d elements among the atoms that lose bonds. A magnetic state is given if it's over 4 meV lower, so where moments are just setting in, a traction can be too high by a few per cent of the peak. PBEsol, RPBE and r²SCAN+rVV10 repeated the key energies, and the traction at r²SCAN's peak, as single points on its structures, strained to their own lattices, but for r²SCAN+rVV10, which is on r²SCAN's. The other functionals had the starting moments of r²SCAN's magnetic states, and tried no others. Bader's charges are from critic2. Neighbours are listed out to 3.15 Å, or to 1.22 times the nearest one's distance if that is more, and gaps are those on the k-mesh. There is no spin–orbit coupling, zero-point motion or temperature.", "known_errors": "The main method missed its check against published measurements, most of them taken from abstracts or at second hand: Griffith's toughness was off by 64% (1.3 MPa√m) at the median of 12 measured planes of metallic crystals, and too low in 9, as plastic flow adds to the real one, and the order was right in 60% of the pairs whose measurements differ by over 30%. The plane of lowest toughness was one that is seen to cleave most readily in 36 of 47 crystals. In a sample of planes, a finer k-mesh or a thicker slab moved the work by under 1%, but by 3% where a face reconstructs deeply. Single points in a second code, our DFT code, on the same structures gave most works within 2%, and all within about 4%. With dispersion a slab still attracts its images: twice the vacuum raised such functionals' works by up to 0.013 J/m², which is 3% of a layered crystal's. A harder search of the wider cells was then added wherever a wider form competes, except in metallic elements, but such a plane may have a still lower one. The traction is that of the cut of the lowest rigid work, and on the learned potential another cut's peak is over 10% lower in 4% of planes.", "doubts": ["Some of these results are doubtful; see the notes after them."], "rigid_work_of_separation_J_per_m2": {"r2SCAN": 5.88, "PBEsol": 6.13, "RPBE": 5.08, "r2SCAN+rVV10": 6.45}, "relaxed_work_of_separation_J_per_m2": {"r2SCAN": 5.31, "PBEsol": 5.65, "RPBE": 4.65, "r2SCAN+rVV10": 5.88}, "agreement_on_the_lowest_work": "The methods span 1.23 J/m², or 23% of their mean size.", "peak_traction_GPa": {"r2SCAN": 35.8, "PBEsol": 35.8, "RPBE": 31.0, "r2SCAN+rVV10": 37.0}, "agreement_on_the_traction": "The methods span 6 GPa, or 17% of their mean size.", "opening_at_the_peak_r2SCAN_ang": 0.6, "Griffith_toughness_r2SCAN_MPa_sqrt_m": [1.28, 1.3], "stiffness_along_the_normal_r2SCAN_GPa": 360, "cut": {"bonds_broken_in_the_cell": "12 Ru–Al of 2.58 Å, 4 Ru–Ru of 2.98 Å, 4 Al–Al of 2.98 Å", "outermost_atoms": "1 Ru + 1 Al on both faces", "gap_between_its_atomic_planes_ang": 0.94, "bonds_broken_per_nm2": 71.2, "rigid_work_per_broken_bond_r2SCAN_eV": 0.52}, "perfect_crystal_r2SCAN": {"space_group": "Pm-3m (221)", "conventional_cell_to_which_the_indices_refer": {"a_ang": 2.981}, "atoms": [{"element": "Ru", "neighbours_ang": "8 Al at 2.582, 6 Ru at 2.981", "bader_charge_e": -2.04}, {"element": "Al", "neighbours_ang": "8 Ru at 2.582, 6 Al at 2.981", "bader_charge_e": 2.04}]}, "rigid_opening_r2SCAN": {"columns": ["opening_ang", "energy_J_per_m2", "traction_GPa", "largest_moment_muB"], "rows": ["0 | 0.0 | 0.09 | –", "0.15 | 0.142 | 17.7 | –", "0.3 | 0.496 | 28.5 | –", "0.45 | 0.971 | 34.3 | –", "0.6 | 1.496 | 35.8 | 0.44", "0.8 | 2.205 | 34.7 | 0.61", "1.05 | 3.031 | 30.4 | 0.73", "1.4 | 3.953 | 22.2 | 0.88", "1.9 | 4.819 | 13.2 | 1.0", "2.6 | 5.457 | 5.79 | 1.07", "3.6 | 5.775 | 1.59 | 1.08", "apart | 5.879 | – | 1.06"]}, "starts_on_the_coarser_mesh_r2SCAN": [{"start": "the rigid cut", "work_J_per_m2": 5.41}, {"start": "the rigid cut", "cut": {"bonds_broken_in_the_cell": "12 Ru–Al of 2.58 Å, 4 Ru–Ru of 2.98 Å, 4 Al–Al of 2.98 Å", "outermost_atoms": "1 Al on the upper face and 1 Ru on the lower", "shape": "it shares one atomic plane's atoms between the sides"}, "work_J_per_m2": 5.65}, {"start": "a trial of moments", "work_J_per_m2": 5.31, "ended": "as the one given"}, {"start": "a shake of the best", "work_J_per_m2": 5.31}], "relaxed_slab_r2SCAN": {"work_function_eV": 4.14, "moment_muB_per_cell": 3.25, "outermost_atoms_of_either_face": [{"element": "Ru", "depth_ang": 0.0, "moved_outwards_ang": -0.14, "moved_sideways_ang": 0.16, "neighbours_ang": "2 Al at 2.533, 1 Ru at 2.570, 2 Al at 2.633, 1 Ru at 2.936, 2 Ru at 2.981", "bader_charge_e": -1.08, "moment_muB": 1.01}, {"element": "Al", "depth_ang": 0.05, "moved_outwards_ang": -0.19, "moved_sideways_ang": 0.23, "neighbours_ang": "2 Ru at 2.464, 2 Ru at 2.495, 1 Al at 2.726, 2 Al at 2.981", "bader_charge_e": 1.5, "moment_muB": -0.01}, {"element": "Ru", "depth_ang": 0.75, "moved_outwards_ang": 0.04, "moved_sideways_ang": 0.21, "neighbours_ang": "2 Al at 2.495, 2 Al at 2.562, 1 Ru at 2.570, 2 Al at 2.688, 3 Ru at 2.983", "bader_charge_e": -1.58, "moment_muB": 0.66}, {"element": "Al", "depth_ang": 0.84, "moved_outwards_ang": -0.05, "moved_sideways_ang": 0.05, "neighbours_ang": "2 Ru at 2.538, 2 Ru at 2.557, 2 Ru at 2.633, 1 Al at 2.928, 1 Al at 2.938, 2 Al at 2.981", "bader_charge_e": 1.76, "moment_muB": -0.03}, {"element": "Ru", "depth_ang": 1.62, "moved_outwards_ang": 0.12, "moved_sideways_ang": 0.0, "neighbours_ang": "2 Al at 2.464, 2 Al at 2.557, 4 Al at 2.634, 2 Ru at 2.981, 1 Ru at 2.998, 1 Ru at 3.090", "bader_charge_e": -2.45, "moment_muB": -0.02}], "structure": {"cell_ang": [[2.981, 0.0, 0.0], [0.0, 9.427, 0.0], [0.0, 0.0, 27.6]], "atoms_ang": ["Ru 0.000 2.988 6.395", "Al -1.490 -2.111 6.440", "Ru 0.000 5.445 7.150", "Al -1.490 0.989 7.239", "Ru 0.000 8.488 8.013", "Al -1.490 3.714 8.310", "Ru 0.000 11.281 9.103", "Al -1.490 6.594 9.069", "Ru 0.000 14.161 10.052", "Al -1.490 9.390 9.993", "Ru 0.000 16.967 10.954", "Al -1.490 12.251 10.984", "Ru 0.000 19.796 11.906", "Al -1.490 15.083 11.906", "Ru 0.000 22.624 12.849", "Al -1.490 17.911 12.849", "Ru 0.000 25.452 13.791", "Al -1.490 20.739 13.791", "Ru 0.000 28.280 14.734", "Al -1.490 23.567 14.734", "Ru 0.000 31.108 15.677", "Al -1.490 26.395 15.677", "Ru 0.000 33.937 16.629", "Al -1.490 29.226 16.598", "Ru 0.000 36.742 17.530", "Al -1.490 32.087 17.590", "Ru 0.000 39.623 18.480", "Al -1.490 34.883 18.514", "Ru 0.000 42.416 19.570", "Al -1.490 37.763 19.273", "Ru 0.000 45.459 20.433", "Al -1.490 40.489 20.343", "Ru 0.000 47.916 21.188", "Al -1.490 43.589 21.142"]}}, "notes_on_the_results": {"doubts": ["From either of two starts, a single point for PBEsol's value kept under half the moments of the state that it repeats, so it may be another magnetic state's.", "From either of two starts, a single point for RPBE's value kept under half the moments of the state that it repeats, so it may be another magnetic state's.", "r²SCAN gave the host's atoms at the faces moments of up to 1.06 μB, though the crystal isn't a magnet. It tends to overstate metals' magnetism."]}, "run_times": ["r²SCAN relaxation of the crystal, in VASP (2 atoms): 242 s on 16 vCPUs (AMD EPYC).", "a search of cuts and their faces on the learned potential PET-MAD (34 atoms): 393 s on 16 vCPUs (AMD EPYC).", "r²SCAN relaxation of a slab, in VASP, 3 runs (34 atoms): 3,266 to 4,938 s each on 32 vCPUs (AMD EPYC, Intel Xeon).", "r²SCAN relaxation of a slab, from a shake, in VASP (34 atoms): 5,878 s on 32 vCPUs (AMD EPYC).", "r²SCAN single point of a slab, in VASP, 4 runs (34 atoms): 1,010 to 6,333 s each on 32 vCPUs (AMD EPYC, Intel Xeon).", "r²SCAN single point of the closed cell, in VASP (34 atoms): 740 s on 32 vCPUs (Intel Xeon).", "r²SCAN single point of a partly opened cut, in VASP, 10 runs (34 atoms): 1,949 to 9,640 s each on 32 vCPUs (AMD EPYC, Intel Xeon).", "PBEsol relaxation of the crystal, in VASP (2 atoms): 28 s on 16 vCPUs (AMD EPYC).", "PBEsol single point of the closed cell, in VASP (34 atoms): 854 s on 32 vCPUs (AMD EPYC).", "PBEsol single point of a slab, in VASP, 4 runs (34 atoms): 2,165 to 3,635 s each on 32 vCPUs (AMD EPYC, Intel Xeon).", "PBEsol single point of a partly opened cut, in VASP, 2 runs (34 atoms): 2,958 to 4,293 s each on 32 vCPUs (AMD EPYC, Intel Xeon).", "RPBE relaxation of the crystal, in VASP (2 atoms): 31 s on 16 vCPUs (AMD EPYC).", "RPBE single point of the closed cell, in VASP (34 atoms): 557 s on 32 vCPUs (Intel Xeon).", "RPBE single point of a slab, in VASP, 4 runs (34 atoms): 2,262 to 3,522 s each on 32 vCPUs (AMD EPYC).", "RPBE single point of a partly opened cut, in VASP, 2 runs (34 atoms): 3,043 to 4,042 s each on 32 vCPUs (AMD EPYC).", "r²SCAN+rVV10 single point of the closed cell, in VASP (34 atoms): 1,479 s on 32 vCPUs (AMD EPYC).", "r²SCAN+rVV10 single point of a slab, in VASP, 2 runs (34 atoms): 3,250 to 5,983 s each on 32 vCPUs (AMD EPYC).", "r²SCAN+rVV10 single point of a partly opened cut, in VASP (34 atoms): 13,511 s on 32 vCPUs (AMD EPYC).", "r²SCAN phonons and stiffness of the unstrained crystal, in VASP (32 atoms): 1,253 s on 32 vCPUs (AMD EPYC)."]}